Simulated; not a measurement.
{"material": "amorphous Al₂Sn₂O₇ on 3C-SiC", "family": "amorphous insulators on silicon, germanium and other cubic channels", "design": {"channel": "3C-SiC", "host": "Sn", "guest": "Al", "share": 0.5, "nitrogen": 0}, "what": "one periodic stack of amorphous Al₂Sn₂O₇ and 3C-SiC(001), with two interfaces", "formula": "Al16Sn16C60O76Si70", "method": "A stack is periodic, with two abrupt interfaces on 3C-SiC(001), and has no native oxide, interlayer, hydrogen or fixed charge. Both of the channel's faces end in Si. The insulator has just enough extra anions to take the electrons of the faces' cut bonds. The insulator was melted and quenched between the faces by the learned potential PET-MAD, with every mass set to 25 u, under restraints that keep the channel whole, its back bonds free of anions, the anions apart and the film unpolarised. Then r²SCAN relaxed it for up to about eight steps at one k-point, with the channel's inner planes held, and lined up the two sides by the potentials at their atoms. The insulator's edges are medians over 6 cells of the glass alone, which PET-MAD quenched and r²SCAN relaxed. They are from PBE0 with 1/ε∞ of exact exchange, in one snapshot of PET-MAD's zero-point and 300 K vibrations. The channel's edges are HSE06's at r²SCAN's lattice, with the valence edge raised as spin–orbit coupling raises r²SCAN's. The code is our DFT code, but for the channel's lattice and spin–orbit shift and the glass's ε∞, which are VASP's.", "check_against_measurements": {"summary": "This method failed its check, against internal photoemission from one group on 12 channels and photoemission from seven groups on silicon. Between channels, a change in the insulator's conduction edge over the channel's valence edge was 0.68 eV off (root mean square), where 0.5 was allowed and predicting no change gives 0.70. A change of insulator was 0.69 eV off for electrons, against 0.64, and 0.87 for holes, against 0.92. Without silica, both were about twice as far off as predicting no change. Against internal photoemission, the conduction edges of insulators other than silica lay 0.5 eV too low on silicon, on average, and 0.5 eV too high on germanium. Barriers for holes were 0.7 eV too high on average, and Al₂O₃'s and HfO₂'s on silicon 0.9 to 2.3 eV too high. Nine of the alloy channels weren't compared, SiGe among them. The channel's gap, which the barrier for electrons subtracts, is unchecked, as are the density, the permittivity and the bonds.", "properties": {}}, "caveats": ["The potential feels no long-range field, and it sets where the ions near the interface end up, and so the interface's dipole. Melting eight pairs again in r²SCAN moved their mean barriers by up to 0.7 eV, and the standard errors leave that out.", "A stack has a gap if r²SCAN gives it over 0.3 eV at its one k-point. The others are averaged in, and the mean is unsound if they are the majority.", "By our own rule, a cell is partly crystallised if its cations' strongest Bragg peak is over half a perfect crystal's. Glassy ones have 0.15 to 0.4 of it, and some lie between.", "The hybrid's gaps of these glasses can miss those of real films by about 2 eV either way. Silica's is 9.9 eV against a measured 8.9 (Afanas'ev and Stesmans, 2000)."], "this_stack": {"electron_barrier_ev": -0.14, "hole_barrier_ev": 2.257, "r2scan_gap_at_one_k_point_ev": 1.68}, "mean_of_all_stacks": {"electron_barrier_ev": -0.317, "hole_barrier_ev": 2.433, "percent_with_a_gap": 70.0}, "partly_crystallised": false, "strongest_bragg_peak_of_the_cations": 0.263, "mean_atom_of_the_channel_faces": {"bonds_to_insulator_anions": 2.0, "bonds_to_insulator_cations": 0.0, "bonds_along_the_face": 0.0, "share_with_under_four_bonds": 0.0}, "largest_force_left_ev_angstrom": 0.115, "quench_ps": 14.4, "structure_from_learned_potential": {"lattice_angstrom": [[8.708, 4.354, 0.0], [-4.354, 8.708, 0.0], [0.0, 0.0, 29.604]], "sites_fractional": [["Si", 0.9656, 0.0087, 0.4424], ["Si", 0.3217, 0.1083, 0.4465], ["Si", 0.1928, 0.4019, 0.4388], ["Si", 0.4787, 0.4904, 0.4369], ["Si", 0.4085, 0.8043, 0.4379], ["Si", 0.6884, 0.8942, 0.4381], ["Si", 0.6089, 0.2033, 0.4378], ["Si", 0.9037, 0.2921, 0.4432], ["Si", 0.7678, 0.5957, 0.4463], ["Si", 0.1236, 0.7145, 0.4443], ["C", 0.2492, 0.2476, 0.4058], ["C", 0.3538, 0.9575, 0.4051], ["C", 0.4491, 0.6485, 0.4028], ["C", 0.5469, 0.3484, 0.4019], ["C", 0.6517, 0.0491, 0.403], ["C", 0.7445, 0.7424, 0.4051], ["C", 0.846, 0.4529, 0.409], ["C", 0.9434, 0.1516, 0.4016], ["C", 0.0512, 0.8594, 0.4086], ["C", 0.1483, 0.5581, 0.4052], ["Si", 0.0998, 0.1979, 0.3681], ["Si", 0.2006, 0.9057, 0.3693], ["Si", 0.2972, 0.601, 0.3669], ["Si", 0.3964, 0.2973, 0.367], ["Si", 0.4997, 0.0018, 0.367], ["Si", 0.5984, 0.6969, 0.3665], ["Si", 0.7002, 0.4016, 0.3681], ["Si", 0.7987, 0.1002, 0.3659], ["Si", 0.9011, 0.7984, 0.3695], ["Si", 0.9967, 0.5036, 0.3699], ["C", 0.15, 0.05, 0.3309], ["C", 0.45, 0.15, 0.3309], ["C", 0.35, 0.45, 0.3309], ["C", 0.65, 0.55, 0.3309], ["C", 0.55, 0.85, 0.3309], ["C", 0.85, 0.95, 0.3309], ["C", 0.75, 0.25, 0.3309], ["C", 0.05, 0.35, 0.3309], ["C", 0.95, 0.65, 0.3309], ["C", 0.25, 0.75, 0.3309], ["Si", 0.0, 0.0, 0.2942], ["Si", 0.3, 0.1, 0.2942], ["Si", 0.2, 0.4, 0.2942], ["Si", 0.5, 0.5, 0.2942], ["Si", 0.4, 0.8, 0.2942], ["Si", 0.7, 0.9, 0.2942], ["Si", 0.6, 0.2, 0.2942], ["Si", 0.9, 0.3, 0.2942], ["Si", 0.8, 0.6, 0.2942], ["Si", 0.1, 0.7, 0.2942], ["C", 0.25, 0.25, 0.2574], ["C", 0.35, 0.95, 0.2574], ["C", 0.45, 0.65, 0.2574], ["C", 0.55, 0.35, 0.2574], ["C", 0.65, 0.05, 0.2574], ["C", 0.75, 0.75, 0.2574], ["C", 0.85, 0.45, 0.2574], ["C", 0.95, 0.15, 0.2574], ["C", 0.05, 0.85, 0.2574], ["C", 0.15, 0.55, 0.2574], ["Si", 0.1, 0.2, 0.2206], ["Si", 0.2, 0.9, 0.2206], ["Si", 0.3, 0.6, 0.2206], ["Si", 0.4, 0.3, 0.2206], ["Si", 0.5, 1.0, 0.2206], ["Si", 0.6, 0.7, 0.2206], ["Si", 0.7, 0.4, 0.2206], ["Si", 0.8, 0.1, 0.2206], ["Si", 0.9, 0.8, 0.2206], ["Si", 1.0, 0.5, 0.2206], ["C", 0.15, 0.05, 0.1838], ["C", 0.45, 0.15, 0.1838], ["C", 0.35, 0.45, 0.1838], ["C", 0.65, 0.55, 0.1838], ["C", 0.55, 0.85, 0.1838], ["C", 0.85, 0.95, 0.1838], ["C", 0.75, 0.25, 0.1838], ["C", 0.05, 0.35, 0.1838], ["C", 0.95, 0.65, 0.1838], ["C", 0.25, 0.75, 0.1838], ["Si", 0.0, 0.0, 0.1471], ["Si", 0.3, 0.1, 0.1471], ["Si", 0.2, 0.4, 0.1471], ["Si", 0.5, 0.5, 0.1471], ["Si", 0.4, 0.8, 0.1471], ["Si", 0.7, 0.9, 0.1471], ["Si", 0.6, 0.2, 0.1471], ["Si", 0.9, 0.3, 0.1471], ["Si", 0.8, 0.6, 0.1471], ["Si", 0.1, 0.7, 0.1471], ["C", 0.25, 0.25, 0.1103], ["C", 0.35, 0.95, 0.1103], ["C", 0.45, 0.65, 0.1103], ["C", 0.55, 0.35, 0.1103], ["C", 0.65, 0.05, 0.1103], ["C", 0.75, 0.75, 0.1103], ["C", 0.85, 0.45, 0.1103], ["C", 0.95, 0.15, 0.1103], ["C", 0.05, 0.85, 0.1103], ["C", 0.15, 0.55, 0.1103], ["Si", 0.1034, 0.2012, 0.072], ["Si", 0.2013, 0.9038, 0.0734], ["Si", 0.2977, 0.602, 0.0752], ["Si", 0.3972, 0.299, 0.0711], ["Si", 0.5042, 0.0013, 0.0705], ["Si", 0.603, 0.6985, 0.0745], ["Si", 0.6997, 0.396, 0.074], ["Si", 0.7964, 0.0978, 0.0717], ["Si", 0.8994, 0.7993, 0.0741], ["Si", 0.9998, 0.4997, 0.0749], ["C", 0.1566, 0.0521, 0.0328], ["C", 0.4516, 0.151, 0.0291], ["C", 0.3429, 0.4557, 0.0377], ["C", 0.6504, 0.5467, 0.0391], ["C", 0.5598, 0.845, 0.0354], ["C", 0.8492, 0.9448, 0.035], ["C", 0.7463, 0.2489, 0.0344], ["C", 0.0479, 0.3534, 0.0376], ["C", 0.9503, 0.6487, 0.0387], ["C", 0.2497, 0.7519, 0.039], ["Si", 0.9999, 0.0009, 0.0006], ["Si", 0.3121, 0.0736, 0.9902], ["Si", 0.1866, 0.4283, 0.0006], ["Si", 0.4937, 0.5124, 0.0044], ["Si", 0.4048, 0.7877, 0.0042], ["Si", 0.7161, 0.8632, 0.9955], ["Si", 0.5951, 0.233, 0.9923], ["Si", 0.9026, 0.2946, 0.0008], ["Si", 0.8062, 0.579, 0.0036], ["Si", 0.0962, 0.7122, 0.003], ["O", 0.7917, 0.6435, 0.5], ["Sn", 0.4718, 0.6156, 0.7745], ["Al", 0.3804, 0.4994, 0.6801], ["O", 0.4474, 0.1867, 0.6864], ["O", 0.7023, 0.079, 0.7254], ["O", 0.5492, 0.8481, 0.4658], ["O", 0.8201, 0.6003, 0.6533], ["O", 0.2474, 0.3767, 0.7027], ["Sn", 0.4304, 0.6067, 0.5875], ["Sn", 0.9389, 0.3692, 0.7666], ["O", 0.4279, 0.9149, 0.7004], ["O", 0.7606, 0.7112, 0.9742], ["O", 0.4, 0.6661, 0.651], ["O", 0.2224, 0.1796, 0.6312], ["Sn", 0.9165, 0.0454, 0.7262], ["Sn", 0.6358, 0.2539, 0.6878], ["O", 0.8876, 0.4497, 0.8282], ["Sn", 0.7426, 0.5614, 0.7127], ["O", 0.7804, 0.3527, 0.7242], ["O", 0.6256, 0.6442, 0.5773], ["O", 0.0356, 0.4083, 0.6295], ["Al", 0.2724, 0.7664, 0.6815], ["O", 0.9383, 0.9183, 0.8675], ["O", 0.2642, 0.8595, 0.8717], ["Al", 0.9847, 0.3216, 0.5781], ["O", 0.0523, 0.6009, 0.885], ["O", 0.7082, 0.9398, 0.9479], ["O", 0.3396, 0.4413, 0.6211], ["O", 0.3382, 0.4481, 0.4649], ["O", 0.509, 0.9208, 0.8753], ["Al", 0.0713, 0.4456, 0.8552], ["O", 0.4348, 0.6046, 0.8437], ["Sn", 0.335, 0.2863, 0.5772], ["O", 0.9518, 0.1476, 0.9745], ["O", 0.1228, 0.3722, 0.7964], ["O", 0.4228, 0.3977, 0.7901], ["O", 0.1074, 0.6709, 0.6793], ["Al", 0.4159, 0.7834, 0.8503], ["O", 0.9817, 0.1131, 0.4847], ["O", 0.0252, 0.696, 0.5895], ["O", 0.1441, 0.5751, 0.9761], ["O", 0.8606, 0.4086, 0.5475], ["Al", 0.9928, 0.5951, 0.6401], ["Al", 0.0503, 0.7304, 0.74], ["O", 0.6363, 0.1814, 0.9432], ["Al", 0.1781, 0.8075, 0.5826], ["O", 0.3618, 0.9178, 0.9745], ["Al", 0.7264, 0.5345, 0.8399], ["Sn", 0.28, 0.2845, 0.7622], ["O", 0.0285, 0.2149, 0.7094], ["O", 0.451, 0.1995, 0.8663], ["O", 0.9291, 0.1599, 0.7881], ["O", 0.7481, 0.2527, 0.466], ["Sn", 0.6458, 0.9018, 0.6922], ["O", 0.1885, 0.8623, 0.7268], ["Al", 0.348, 0.0416, 0.8803], ["Al", 0.4276, 0.4022, 0.8519], ["O", 0.048, 0.3605, 0.4642], ["Sn", 0.9668, 0.124, 0.854], ["O", 0.7784, 0.9005, 0.5592], ["Al", 0.1953, 0.2554, 0.9072], ["Al", 0.3336, 0.9318, 0.7529], ["O", 0.2731, 0.7585, 0.4649], ["Sn", 0.9217, 0.7826, 0.5352], ["O", 0.2045, 0.3202, 0.9622], ["O", 0.4841, 0.4223, 0.5481], ["O", 0.8306, 0.9251, 0.4654], ["O", 0.7278, 0.2316, 0.6286], ["O", 0.5575, 0.452, 0.692], ["O", 0.6268, 0.7279, 0.7228], ["O", 0.4354, 0.1153, 0.5785], ["O", 0.3364, 0.6163, 0.7268], ["O", 0.9156, 0.8572, 0.7469], ["O", 0.0484, 0.854, 0.9743], ["Sn", 0.7196, 0.8963, 0.8831], ["O", 0.2367, 0.075, 0.4905], ["O", 0.9529, 0.143, 0.5778], ["O", 0.3014, 0.1157, 0.936], ["O", 0.4494, 0.6501, 0.9753], ["O", 0.148, 0.279, 0.5481], ["O", 0.0862, 0.9195, 0.5466], ["O", 0.752, 0.1041, 0.8652], ["O", 0.6633, 0.5484, 0.7825], ["Sn", 0.7854, 0.0466, 0.6052], ["O", 0.2557, 0.3958, 0.8732], ["O", 0.8491, 0.9581, 0.6642], ["O", 0.7214, 0.7058, 0.8614], ["O", 0.1774, 0.1137, 0.8644], ["O", 0.5344, 0.3828, 0.9741], ["O", 0.9379, 0.5651, 0.7403], ["O", 0.014, 0.2953, 0.8889], ["O", 0.4734, 0.1611, 0.4665], ["O", 0.2503, 0.884, 0.6315], ["O", 0.304, 0.0934, 0.7749], ["Al", 0.0942, 0.0987, 0.531], ["O", 0.4238, 0.82, 0.7909], ["Sn", 0.3878, 0.042, 0.6406], ["Sn", 0.6834, 0.4903, 0.5403], ["Sn", 0.0825, 0.7718, 0.855], ["O", 0.5922, 0.9658, 0.6314], ["O", 0.8534, 0.4397, 0.9749], ["O", 0.0318, 0.6863, 0.4873], ["O", 0.6164, 0.5241, 0.4678], ["Al", 0.1304, 0.2918, 0.6657], ["Al", 0.6223, 0.224, 0.8862], ["O", 0.117, 0.7028, 0.7954], ["O", 0.617, 0.4015, 0.8662], ["O", 0.2981, 0.71, 0.5544]]}, "structure_after_r2scan": {"lattice_angstrom": [[8.708, 4.354, 0.0], [-4.354, 8.708, 0.0], [0.0, 0.0, 29.604]], "sites_fractional": [["Si", 0.9661, 0.005, 0.4431], ["Si", 0.3263, 0.1058, 0.4471], ["Si", 0.1936, 0.3998, 0.4392], ["Si", 0.4789, 0.4904, 0.4369], ["Si", 0.4091, 0.8036, 0.4377], ["Si", 0.688, 0.8945, 0.4378], ["Si", 0.6111, 0.2039, 0.4378], ["Si", 0.9024, 0.2986, 0.441], ["Si", 0.7695, 0.5954, 0.4455], ["Si", 0.1263, 0.7121, 0.4433], ["C", 0.25, 0.2454, 0.4066], ["C", 0.3548, 0.9568, 0.4053], ["C", 0.4495, 0.6481, 0.4029], ["C", 0.5479, 0.3483, 0.4022], ["C", 0.6525, 0.0499, 0.403], ["C", 0.7448, 0.7424, 0.4053], ["C", 0.8458, 0.4552, 0.4081], ["C", 0.9435, 0.1512, 0.4029], ["C", 0.051, 0.8575, 0.4087], ["C", 0.1496, 0.5557, 0.4052], ["Si", 0.1, 0.1971, 0.3686], ["Si", 0.2008, 0.9052, 0.3694], ["Si", 0.2979, 0.6006, 0.3669], ["Si", 0.3968, 0.2968, 0.3673], ["Si", 0.5002, 0.0022, 0.3671], ["Si", 0.5986, 0.6967, 0.3666], ["Si", 0.6993, 0.402, 0.3676], ["Si", 0.7996, 0.1001, 0.3661], ["Si", 0.9011, 0.7984, 0.3695], ["Si", 0.9981, 0.5038, 0.3693], ["C", 0.15, 0.05, 0.3309], ["C", 0.45, 0.15, 0.3309], ["C", 0.35, 0.45, 0.3309], ["C", 0.65, 0.55, 0.3309], ["C", 0.55, 0.85, 0.3309], ["C", 0.85, 0.95, 0.3309], ["C", 0.75, 0.25, 0.3309], ["C", 0.05, 0.35, 0.3309], ["C", 0.95, 0.65, 0.3309], ["C", 0.25, 0.75, 0.3309], ["Si", 0.0, 0.0, 0.2942], ["Si", 0.3, 0.1, 0.2942], ["Si", 0.2, 0.4, 0.2942], ["Si", 0.5, 0.5, 0.2942], ["Si", 0.4, 0.8, 0.2942], ["Si", 0.7, 0.9, 0.2942], ["Si", 0.6, 0.2, 0.2942], ["Si", 0.9, 0.3, 0.2942], ["Si", 0.8, 0.6, 0.2942], ["Si", 0.1, 0.7, 0.2942], ["C", 0.25, 0.25, 0.2574], ["C", 0.35, 0.95, 0.2574], ["C", 0.45, 0.65, 0.2574], ["C", 0.55, 0.35, 0.2574], ["C", 0.65, 0.05, 0.2574], ["C", 0.75, 0.75, 0.2574], ["C", 0.85, 0.45, 0.2574], ["C", 0.95, 0.15, 0.2574], ["C", 0.05, 0.85, 0.2574], ["C", 0.15, 0.55, 0.2574], ["Si", 0.1, 0.2, 0.2206], ["Si", 0.2, 0.9, 0.2206], ["Si", 0.3, 0.6, 0.2206], ["Si", 0.4, 0.3, 0.2206], ["Si", 0.5, 1.0, 0.2206], ["Si", 0.6, 0.7, 0.2206], ["Si", 0.7, 0.4, 0.2206], ["Si", 0.8, 0.1, 0.2206], ["Si", 0.9, 0.8, 0.2206], ["Si", 1.0, 0.5, 0.2206], ["C", 0.15, 0.05, 0.1838], ["C", 0.45, 0.15, 0.1838], ["C", 0.35, 0.45, 0.1838], ["C", 0.65, 0.55, 0.1838], ["C", 0.55, 0.85, 0.1838], ["C", 0.85, 0.95, 0.1838], ["C", 0.75, 0.25, 0.1838], ["C", 0.05, 0.35, 0.1838], ["C", 0.95, 0.65, 0.1838], ["C", 0.25, 0.75, 0.1838], ["Si", 0.0, 0.0, 0.1471], ["Si", 0.3, 0.1, 0.1471], ["Si", 0.2, 0.4, 0.1471], ["Si", 0.5, 0.5, 0.1471], ["Si", 0.4, 0.8, 0.1471], ["Si", 0.7, 0.9, 0.1471], ["Si", 0.6, 0.2, 0.1471], ["Si", 0.9, 0.3, 0.1471], ["Si", 0.8, 0.6, 0.1471], ["Si", 0.1, 0.7, 0.1471], ["C", 0.25, 0.25, 0.1103], ["C", 0.35, 0.95, 0.1103], ["C", 0.45, 0.65, 0.1103], ["C", 0.55, 0.35, 0.1103], ["C", 0.65, 0.05, 0.1103], ["C", 0.75, 0.75, 0.1103], ["C", 0.85, 0.45, 0.1103], ["C", 0.95, 0.15, 0.1103], ["C", 0.05, 0.85, 0.1103], ["C", 0.15, 0.55, 0.1103], ["Si", 0.1037, 0.2007, 0.0721], ["Si", 0.2018, 0.9028, 0.0734], ["Si", 0.2979, 0.6011, 0.0753], ["Si", 0.3978, 0.2988, 0.0715], ["Si", 0.5043, 0.0004, 0.0707], ["Si", 0.6035, 0.6981, 0.0745], ["Si", 0.6998, 0.396, 0.0742], ["Si", 0.7969, 0.0974, 0.072], ["Si", 0.8996, 0.7985, 0.0742], ["Si", 0.0003, 0.4992, 0.0749], ["C", 0.1575, 0.0512, 0.0331], ["C", 0.4521, 0.1501, 0.0297], ["C", 0.3441, 0.4551, 0.0381], ["C", 0.6506, 0.5461, 0.0393], ["C", 0.5605, 0.8446, 0.0355], ["C", 0.8497, 0.9443, 0.0355], ["C", 0.7467, 0.2482, 0.0349], ["C", 0.0488, 0.3526, 0.0376], ["C", 0.9505, 0.648, 0.0388], ["C", 0.2502, 0.7506, 0.0392], ["Si", 0.0006, 0.9995, 0.0014], ["Si", 0.3132, 0.0725, 0.9915], ["Si", 0.1889, 0.4263, 0.0014], ["Si", 0.4947, 0.5107, 0.0048], ["Si", 0.4055, 0.7862, 0.0048], ["Si", 0.7176, 0.8629, 0.9964], ["Si", 0.5957, 0.2309, 0.9936], ["Si", 0.9027, 0.2943, 0.0015], ["Si", 0.806, 0.579, 0.0041], ["Si", 0.0971, 0.71, 0.0035], ["O", 0.803, 0.6272, 0.5001], ["Sn", 0.4842, 0.6026, 0.7763], ["Al", 0.3982, 0.4792, 0.6808], ["O", 0.4676, 0.1682, 0.6852], ["O", 0.7196, 0.0618, 0.7269], ["O", 0.5497, 0.8472, 0.4657], ["O", 0.8378, 0.5844, 0.6556], ["O", 0.2663, 0.3573, 0.7039], ["Sn", 0.4472, 0.5821, 0.5878], ["Sn", 0.9504, 0.3575, 0.7691], ["O", 0.4471, 0.8983, 0.7006], ["O", 0.7597, 0.7105, 0.9746], ["O", 0.4164, 0.6444, 0.6513], ["O", 0.2402, 0.1586, 0.6323], ["Sn", 0.9333, 0.0309, 0.7279], ["Sn", 0.6538, 0.2367, 0.6886], ["O", 0.8984, 0.4389, 0.8301], ["Sn", 0.7573, 0.5458, 0.7143], ["O", 0.7949, 0.3365, 0.7265], ["O", 0.6421, 0.6155, 0.5783], ["O", 0.0526, 0.3894, 0.6313], ["Al", 0.2902, 0.7458, 0.6821], ["O", 0.9487, 0.9099, 0.8677], ["O", 0.274, 0.8537, 0.8708], ["Al", 0.9982, 0.3053, 0.5793], ["O", 0.0598, 0.5962, 0.8853], ["O", 0.7184, 0.9391, 0.9482], ["O", 0.3613, 0.4164, 0.6222], ["O", 0.3393, 0.4469, 0.4652], ["O", 0.5187, 0.9142, 0.8759], ["Al", 0.0822, 0.4391, 0.8571], ["O", 0.445, 0.5965, 0.8452], ["Sn", 0.3506, 0.2654, 0.5764], ["O", 0.9525, 0.1466, 0.9755], ["O", 0.1346, 0.3613, 0.7978], ["O", 0.4325, 0.3871, 0.7923], ["O", 0.1235, 0.652, 0.6809], ["Al", 0.4271, 0.7763, 0.8508], ["O", 0.9974, 0.0923, 0.4874], ["O", 0.0419, 0.6755, 0.5906], ["O", 0.1448, 0.5724, 0.9767], ["O", 0.8702, 0.3927, 0.5512], ["Al", 0.0093, 0.5758, 0.6413], ["Al", 0.0691, 0.7148, 0.741], ["O", 0.6375, 0.1765, 0.9447], ["Al", 0.1953, 0.7867, 0.5832], ["O", 0.3629, 0.9168, 0.9752], ["Al", 0.7378, 0.5258, 0.8417], ["Sn", 0.2911, 0.2714, 0.7646], ["O", 0.0486, 0.1959, 0.7111], ["O", 0.4594, 0.1932, 0.8672], ["O", 0.9403, 0.1487, 0.7899], ["O", 0.751, 0.2562, 0.4668], ["Sn", 0.6645, 0.8861, 0.6924], ["O", 0.2088, 0.8438, 0.7274], ["Al", 0.3554, 0.0356, 0.8811], ["Al", 0.4372, 0.3943, 0.8539], ["O", 0.0476, 0.3556, 0.4644], ["Sn", 0.9757, 0.1166, 0.8562], ["O", 0.7956, 0.8784, 0.562], ["Al", 0.204, 0.2503, 0.909], ["Al", 0.3524, 0.9189, 0.7525], ["O", 0.274, 0.758, 0.465], ["Sn", 0.9377, 0.7639, 0.5366], ["O", 0.2126, 0.3174, 0.9633], ["O", 0.4977, 0.3995, 0.5471], ["O", 0.8279, 0.9259, 0.4656], ["O", 0.7496, 0.2117, 0.6307], ["O", 0.5753, 0.4341, 0.6932], ["O", 0.6468, 0.7148, 0.7244], ["O", 0.4532, 0.0964, 0.5791], ["O", 0.3545, 0.5988, 0.7271], ["O", 0.9385, 0.845, 0.7503], ["O", 0.0492, 0.8525, 0.9752], ["Sn", 0.7286, 0.8892, 0.8846], ["O", 0.253, 0.0678, 0.4933], ["O", 0.9699, 0.1258, 0.5798], ["O", 0.3041, 0.1107, 0.9362], ["O", 0.4502, 0.6487, 0.9759], ["O", 0.1613, 0.2643, 0.5498], ["O", 0.1028, 0.9014, 0.549], ["O", 0.7622, 0.0981, 0.867], ["O", 0.6752, 0.5355, 0.7843], ["Sn", 0.8052, 0.0275, 0.6065], ["O", 0.2647, 0.3907, 0.8747], ["O", 0.868, 0.9404, 0.6661], ["O", 0.7321, 0.699, 0.8621], ["O", 0.1858, 0.1088, 0.864], ["O", 0.5358, 0.3804, 0.9748], ["O", 0.951, 0.5523, 0.7427], ["O", 0.0236, 0.2887, 0.8906], ["O", 0.4776, 0.1611, 0.4669], ["O", 0.269, 0.8631, 0.6322], ["O", 0.3215, 0.0801, 0.775], ["Al", 0.1097, 0.0806, 0.5321], ["O", 0.4409, 0.8083, 0.7913], ["Sn", 0.4058, 0.0224, 0.6405], ["Sn", 0.6956, 0.4712, 0.5364], ["Sn", 0.093, 0.7647, 0.8544], ["O", 0.6115, 0.948, 0.6315], ["O", 0.8531, 0.4391, 0.9757], ["O", 0.0389, 0.6765, 0.487], ["O", 0.6164, 0.526, 0.4681], ["Al", 0.1488, 0.2714, 0.6668], ["Al", 0.6303, 0.2168, 0.888], ["O", 0.1355, 0.6858, 0.7966], ["O", 0.6271, 0.3943, 0.868], ["O", 0.3135, 0.6856, 0.5556]]}, "definitions": "The barrier for holes is the channel's valence edge less the insulator's, and that for electrons is the insulator's conduction edge less the channel's. By our own rule, the glass's valence edge passes over one filled level for every 20 anions, which in oxides usually puts it 0.2 to 0.7 eV under the highest, and with nitrogen can put it further. Its conduction edge passes over up to as many empty levels that are spread over fewer than ten atoms.", "run_times": ["r²SCAN and HSE06 on the channel's crystal in our DFT code (8 atoms): 9 s on 16 vCPUs (AMD EPYC).", "melt, quench and vibrations of the glass with PET-MAD, 6 runs (121 atoms): 2,527 to 3,013 s each on 4 vCPUs (AMD EPYC).", "r²SCAN relaxation of the glass in our DFT code, 6 runs (121 atoms): 102 to 208 s each on 16 vCPUs (AMD EPYC, Intel Xeon).", "levels of the glass in our DFT code, once with HSE06 and twice with dielectric-dependent PBE0, 6 runs (121 atoms): 276 to 430 s each on 16 vCPUs (AMD EPYC, Intel Xeon).", "melt and quench of the insulator on the channel with PET-MAD, 10 runs (238 atoms): 495 to 1,336 s each on 16 vCPUs (AMD EPYC, Intel Xeon).", "r²SCAN relaxation of the stack in our DFT code, 10 runs (238 atoms): 74 to 360 s each on 16 vCPUs (AMD EPYC, Intel Xeon)."]}